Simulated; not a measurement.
{"formula": "Y2CrO6", "space_group": "C2/c", "property": "surface energy and band edges", "of": {"face": "(1 1 0)", "termination": "O (out of 4 O), with O at 0.86 Å, Cr at 1.31 Å, O at 2.00 Å, 3 O (out of 4 O) at 2.24 Å and Y at 2.42 Å beneath it as cut"}, "method": {"name": "r²SCAN on a slab, with HSE06 for the band edges that are marked so", "program": "dft", "known_error": "In our tests on ten faces, ionisation energies were on average 0.4 eV off in HSE06 and 0.8 in r²SCAN, and up to 1.1 and 1.7 too low (MgO), and seven faces' affinities 0.3 and 0.4 eV off on average, and up to 0.9 and 1.2; the surface energy is untested."}, "notes": ["The band edges are the crystal's own, and leave out the face's states in the gap.", "The cut isn't flat, but goes round some atoms.", "The cut breaks 25.9 Y–O (2.24 to 2.86 Å) bonds per nm², for the two new faces together.", "The slab is bare and stoichiometric. A learned potential (PET-OMat) chose its cut and starting positions, from which r²SCAN relaxed it, with its middle held. A reconstruction may have been missed.", "The remaining notes are on the crystal's structure and ground state.", "The gap in r²SCAN is typically 20 to 30% too narrow, by our tests."], "caution": "Some of these results are doubtful; see the notes after them.", "structure": {"cell": {"a": 13.301, "b": 4.316, "c": 8.108, "beta": 108.49}, "sites": [["Y", "8f", 0.175, 0.0115, 0.0861], ["Cr", "4e", 0, 0.4571, 0.25], ["O", "8f", -0.0007, 0.2299, 0.4126], ["O", "8f", 0.1051, 0.3263, 0.8062], ["O", "8f", 0.2408, 0.4699, 0.6216]], "relaxed_in": "r²SCAN", "starting_structure": "a calculated one from the Open Quantum Materials Database", "slab": {"atoms": 90, "thickness_A": 20.4, "surface_cell": {"a": 6.99, "b": 8.11, "gamma": 107.6}}}, "values": {"surface_energy_J_per_m2": 0.6, "ionisation_energy_eV": 8.17, "electron_affinity_eV": 6.09, "ionisation_energy_hse06_eV": 8.86, "electron_affinity_hse06_eV": 5.72, "gap_at_face_eV": 1.61, "filled_surface_states_above_valence_top_eV": 0.47, "tensile_surface_stress_averaged_over_directions_N_per_m": 0.9, "outer_atoms_move_out_from_slab_middle_A": {"O": 0.16}}, "ground_state": {"method": "r²SCAN", "program": "dft", "energy_above_hull_meV_per_atom": 0, "magnetic_order": "none"}, "notes_on_the_results": {"notes": ["Relaxing moves O atoms by up to 1.8 Å, so the values are of a face that has rearranged, and may no longer end as it was cut.", "The surface energy isn't converged with thickness: a thinner slab gives 0.73 J/m².", "The surface stress isn't converged with thickness: a thinner slab gives 0.6 N/m.", "Another cut of this face, which the learned potential puts about as low or lower, wasn't calculated to the end or failed a check."]}, "run_times": {"this_property": ["The learned potential PET-OMat, first guess at the structure, which DFT may not use (18 atoms): 10 s on 4 vCPUs (AMD EPYC).", "The learned potential PET-OMat, screening and relaxations of candidate slabs, 4 runs (at most 128 atoms): from 1.8 min (1 face) to 13 min (13 faces) on 16 vCPUs (AMD EPYC), summing to 21 min.", "r²SCAN relaxation in a fixed cell, 7 runs (cell with vacuum): from 21 s (36 atoms, 12 k-points, 7 steps) to 58 s (90 atoms, 6 k-points, 9 steps) on 16 vCPUs (AMD EPYC), summing to 3.8 min.", "r²SCAN single point, 8 runs (cell with vacuum): from 11 s (36 atoms, 15 k-points) to 29 s (90 atoms, 9 k-points) on 16 vCPUs (AMD EPYC), summing to 2.4 min.", "r²SCAN single point, 5 runs: from 14 s to 21 s (both of those: 36 atoms, 6 k-points, cell with vacuum) on 4 vCPUs (AMD EPYC), summing to 87 s.", "r²SCAN single point with band energies, 3 runs (cell with vacuum): from 41 s (54 atoms, 15 k-points, bands at 35 k-points) to 69 s (90 atoms, 9 k-points, bands at 20 k-points) on 16 vCPUs (AMD EPYC), summing to 2.6 min.", "r²SCAN single point with band energies, 2 runs (18 atoms, bands at 1 k-point): 8 s (36 k-points) and 11 s (60 k-points) on 4 vCPUs (AMD EPYC).", "HSE06 single point with band energies (18 atoms, 60 k-points, bands at 2 k-points): 24 s on 16 vCPUs (AMD EPYC).", "HSE06 single point, 3 runs (cell with vacuum): from 35 s (36 atoms, 6 k-points) to 74 s (54 atoms, 4 k-points) on 16 vCPUs (AMD EPYC), summing to 2.5 min.", "Together these used 8.8 vCPU-hours.", "These runs were for 4 cuts of its faces together."]}}